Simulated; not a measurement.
{"formula": "MnCo10B3", "space_group": "Fm-3m", "property": "orbital make-up of the electronic states", "method": {"name": "r²SCAN, with Löwdin's projections of the states", "program": "our DFT code", "known_error": "In our tests on 61 crystals, our DFT code and VASP agreed within 0.05 eV on a centre and 1 point on a share nine times in ten, but another choice of orbitals often changes a share by 10 to 60% of itself, and typically moves a centre by 0.1 eV, or by 0.3 for an early metal's d and 0.7 for a metal's p."}, "notes": ["Our DFT code projects the states on free atoms' orbitals, made orthogonal by Löwdin's method, and our own script averages over energy, so counts and shares are approximate.", "A shell's centre is the mean energy of the middle 80% of its filled states, over all its element's atoms, and its marks are the means around their 10% and 90% points. Its count includes its share of the bonds, so a formally empty shell has one too.", "Energies are from the Fermi level, and states are counted down to −12 eV, or −17 for B 2p. A shell may have gaps between its marks, so its centre is a mean and needn't be a level. Weight in a distant band can pull a mark far out, and the centre too.", "Densities of states are of both spins, and are converged to about 5%, except beside narrow peaks and in dips. Those at the Fermi level are averaged over about 0.1 eV, so beside a steep edge they take in its tail.", "The rest of the states lies in shells that aren't named, such as most elements' outer s, or in no orbital, as between the atoms. Most metals' empty p shells aren't projected on, so their neighbours' counts and shares take in part of that weight.", "The remaining notes are on the crystal's structure and ground state.", "r²SCAN puts the magnetic metals Cr, Fe and Co too low in energy beside many of their compounds, so one that has been made can seem unstable, most of all where that element is among its competing phases.", "r²SCAN can give a metal moments that are too large, or that the real one lacks, and can choose the wrong order."], "values": {"filled_shells": {"Mn 3d": {"electrons_per_atom": 5.7, "centre_eV": -2.34, "lower_mark_eV": -4.5, "upper_mark_eV": -0.7}, "Co 3d": {"electrons_per_atom": 7.8, "centre_eV": -2.7, "lower_mark_eV": -4.9, "upper_mark_eV": -0.8}, "B 2p": {"electrons_per_atom": 2.9, "centre_eV": -4.76, "lower_mark_eV": -6.8, "upper_mark_eV": -2.1}}, "states_at_the_fermi_level_per_eV_per_atom": 0.88, "mean_states_per_eV_per_atom_in_ranges_from_the_fermi_level": {"−1.5 to 0 eV": 0.97, "−0.3 to 0 eV": 0.7, "0 to 0.3 eV": 1.17, "0 to 1.5 eV": 0.78}, "shares_at_the_fermi_level_percent": {"Co 3d": 83, "B 2p": 6, "Mn 3d": 4, "the rest": 7}, "states_at_the_fermi_level_per_eV_per_atom_of_its_element": {"Mn 3d": 0.47, "Co 3d": 1.02, "B 2p": 0.24}}, "structure": {"cell": {"a": 10.372}, "sites": [["Mn", "8c", 0.25, 0.25, 0.25], ["Co", "32f", 0.3817, 0.3817, 0.3817], ["Co", "48h", 0, 0.1682, 0.1682], ["B", "24e", 0.28, 0, 0]], "relaxed_in": "r²SCAN", "starting_structure": "a calculated one from the Alexandria database"}, "ground_state": {"method": "r²SCAN", "program": "our DFT code", "energy_above_hull_meV_per_atom": 78, "magnetic_order": "ferromagnetic"}, "notes_on_the_results": {"notes": ["Within 1.5 eV of the Fermi level the density of states, per eV and atom and averaged over about 0.1 eV, is highest (1.34) at +0.15 eV. It stays above half of that from −0.13 to +0.33 eV. Within 1.5 eV of the Fermi level it is lowest (0.41) at the upper end of that range."]}, "run_times": {"this_property": ["Our DFT code, r²SCAN single point with density of states (28 atoms, 6×6×6 k-mesh, 11×11×11 k-mesh for the density of states, spin-polarised): 68 s on 16 vCPUs (AMD EPYC)."]}}